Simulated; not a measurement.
{"material": "amorphous SiO₂/largely crystalline HfO₂ with an oxide layer of 50% P and 50% Zr", "family": "dipole layers between amorphous silica and largely crystalline hafnia", "design": {"dopant": "Zr", "codopant": "P", "share": 50}, "added_cations_1e14_per_cm2": {"P": 3.63, "Zr": 3.63}, "method": "Learned potentials made this structure. NEP89 quenched the two films, and PET-MAD relaxed them, and then, with every mass set to 25 u, melted the middle of the stack at 5000 K, held it at 3200 K for 4.5 ps, cooled it to 1400 K in 9 ps and then to 100 K, and relaxed it. r²SCAN at 500 eV (PAW, Γ point, dipole correction) then relaxed it for up to 12 steps, towards 0.12 eV/Å. Atoms tagged 0 stayed where the potentials put them, and those tagged 2 moved as one body. The undoped stacks' and crystalline oxides' values were calculated beforehand in the DFT code, with the same PAW files. A threshold shift is the vacuum step of a blank, which is the same stack with a layer of HfO₂, less this stack's. In trials with P alone, no chain of bonds joined the silica to the hafnia in 3 of 16 cells. The shift of such a cell is that of two separate faces with the oxide between them, and not of a bonded gate stack.", "check_against_measurements": "This method missed its check: for six elements, differences between mean shifts were 0.32 V off, where 0.25 was allowed and predicting no change gives 0.44. That supports a large change's direction, and not its size. The other quantities are unchecked. No measured shift was compared for P. No measured shift was compared for Zr.", "limits": "There is no silicon channel, gate metal or fixed charge, and the layer was put at the interface by hand. The potentials have no explicit long-range electrostatics. PET-MAD's energies favour large dipoles more than r²SCAN's do, so it probably exaggerates differences between layers. The slab's free faces can set its gap. The melt's height is fixed by an assumed volume for each oxide, which the added thickness mostly repeats.", "note": "This is one small glass. Its step scatters from glass to glass by 0.6 to 1.2 V, depending on the layer, so only the mean of many is a prediction. A state's shares are as the DFT code divides it among the atoms, and another division would give other shares.", "zero_of_the_shifts": "The blank only adds HfO₂ to HfO₂, which should shift nothing, yet its vacuum step lies 0.26 ± 0.05 V from that of the stack with no layer, for an unknown cause. So the zero of these shifts is unsure by about that much, and those from the blank were mostly more negative than the measured ones.", "threshold_shift_of_all_cells_V": {"mean": -0.347, "standard_error": 0.082, "cells": 127, "mean_from_the_stack_with_no_layer": -0.082}, "r2SCAN": {"vacuum_step_hafnia_less_silica_eV": -1.407, "slab_gap_eV": 4.341, "highest_filled_state_shares": {"Si": 0.0, "O": 0.95, "Hf": 0.05, "Zr": 0.0, "P": 0.0}, "lowest_empty_state_shares": {"Si": 0.0, "O": 0.36, "Hf": 0.48, "Zr": 0.16, "P": 0.0}, "threshold_shift_V": -0.376, "largest_force_left_eV_per_angstrom": 0.111, "dopants": {"P": {"effective_coordination_number": 3.95, "oxygen_bond_angstrom": 1.532, "share_of_its_oxygens_on_Si": 0.38, "share_of_its_oxygens_on_Hf": 0.19}, "Zr": {"effective_coordination_number": 4.97, "oxygen_bond_angstrom": 2.058, "share_of_its_oxygens_on_Si": 0.35, "share_of_its_oxygens_on_Hf": 0.3}}, "Si_O_Si_bridges": 40, "oxygens_on_one_Si": 16, "O_O_bonds": 0}, "structure_from_the_learned_potentials": {"cell_angstrom": [10.5, 10.5, 30.0], "elements": "Si Si Si O O Si O Si O O O O O Si O Si O Si O O O Si O O Si O O O O O Si Si Si O Si Si O Si O O O O Si O Si O O O O O Si Si O O O Si Si O O O Si O O Si O O O O O O O O O O Hf O Hf Hf Hf O O Hf O O O O O O Hf Hf O Hf Hf O O Hf Hf O O Hf Hf Hf O O O Hf O Hf O Hf Hf O O O O O Hf O O Hf O O O O O O O O O O Hf O O O O O Hf O O Hf O O O Hf O Zr O P O O O Zr O P O O O O O Zr O O Zr O O O O P P O", "tags": "01111111100001010101110111110010001100111110011111000000000100001001011121112222112112211221212212122121211122121112112211112121121122212122222111111111111111111111111111", "positions_angstrom": [[6.223, 4.49, 6.591], [5.884, 4.255, 9.617], [8.272, 2.886, 10.808], [4.554, 4.158, 12.299], [6.635, 8.288, 13.167], [0.949, 5.71, 11.046], [0.982, 4.882, 9.611], [6.535, 6.834, 13.852], [9.965, 5.537, 11.646], [4.187, 0.811, 5.94], [7.568, 8.087, 6.042], [6.368, 3.982, 8.119], [7.666, 4.291, 5.843], [1.333, 10.097, 15.445], [9.73, 7.758, 7.523], [3.593, 0.115, 11.638], [4.166, 2.169, 8.134], [4.667, 2.608, 11.719], [9.373, 4.705, 7.777], [4.864, 3.125, 10.195], [3.334, 1.674, 12.135], [8.954, 10.338, 15.548], [4.89, 8.663, 6.395], [7.586, 5.822, 13.231], [5.922, 8.972, 11.9], [5.167, 5.702, 9.554], [5.366, 7.77, 10.994], [6.89, 9.792, 10.916], [3.679, 10.112, 8.234], [10.27, 10.38, 7.251], [7.374, 0.022, 9.536], [9.988, 9.17, 8.265], [6.169, 7.696, 6.851], [6.127, 0.39, 8.416], [5.103, 7.312, 9.486], [1.905, 5.032, 13.988], [9.416, 6.224, 5.494], [9.2, 7.764, 5.988], [9.625, 3.21, 9.999], [8.539, 2.993, 12.437], [1.513, 9.869, 17.015], [10.489, 0.543, 15.331], [2.13, 8.435, 9.894], [8.571, 9.499, 8.942], [10.389, 3.931, 8.79], [3.52, 7.774, 9.23], [7.863, 1.461, 10.116], [7.208, 4.095, 10.526], [1.414, 7.228, 10.705], [5.998, 1.995, 12.369], [9.216, 4.729, 6.147], [3.746, 9.859, 6.614], [6.428, 7.874, 8.474], [5.076, 3.48, 5.985], [2.205, 9.547, 6.073], [0.645, 10.102, 5.917], [0.906, 2.618, 6.248], [0.977, 9.071, 8.885], [0.717, 1.18, 5.446], [1.876, 5.275, 12.369], [3.995, 2.358, 6.514], [5.842, 6.102, 6.553], [2.51, 2.918, 6.122], [4.596, 0.791, 8.897], [4.57, 0.602, 10.442], [0.59, 2.769, 7.868], [10.373, 3.712, 5.571], [2.469, 9.65, 10.987], [10.183, 8.895, 5.222], [4.642, 9.778, 12.538], [2.75, 2.214, 16.072], [2.228, 6.286, 14.973], [9.725, 4.704, 22.955], [8.26, 3.036, 20.093], [7.883, 4.855, 19.374], [4.478, 1.319, 21.18], [0.976, 0.568, 23.248], [6.225, 8.477, 24.345], [2.721, 3.23, 24.348], [6.225, 9.951, 22.956], [7.636, 5.895, 21.073], [9.771, 1.834, 20.668], [6.224, 1.978, 22.763], [4.499, 8.523, 20.134], [1.026, 8.709, 14.623], [4.473, 1.934, 24.721], [0.975, 1.939, 24.721], [6.057, 0.637, 19.124], [6.308, 1.99, 20.633], [9.724, 3.232, 24.348], [2.726, 9.954, 22.962], [7.774, 10.083, 18.902], [6.222, 3.229, 24.347], [10.057, 6.609, 14.318], [0.975, 7.187, 24.721], [9.728, 8.481, 24.35], [4.507, 9.806, 18.441], [2.725, 1.981, 22.762], [8.481, 10.352, 17.057], [4.474, 0.567, 23.247], [4.472, 5.815, 23.241], [2.395, 6.541, 16.919], [6.228, 7.227, 22.759], [2.623, 6.249, 19.043], [7.97, 1.934, 24.719], [1.088, 10.37, 18.885], [2.702, 0.17, 14.761], [2.621, 1.966, 20.622], [7.976, 7.184, 24.714], [0.974, 5.82, 23.245], [6.286, 7.422, 20.692], [0.971, 4.381, 24.774], [4.46, 6.039, 21.02], [6.226, 6.288, 18.919], [0.77, 3.238, 20.833], [4.473, 4.375, 24.769], [1.074, 4.792, 19.609], [1.235, 6.045, 21.135], [9.731, 1.983, 22.764], [2.725, 8.479, 24.348], [6.994, 2.313, 16.372], [3.824, 8.094, 17.243], [1.042, 0.697, 21.063], [7.917, 0.778, 21.115], [7.973, 4.376, 24.77], [7.704, 8.602, 20.164], [9.727, 9.953, 22.961], [6.277, 8.871, 17.895], [9.755, 5.235, 19.102], [6.224, 4.701, 22.956], [2.69, 7.465, 20.679], [8.318, 3.709, 14.947], [4.476, 7.182, 24.714], [2.723, 7.23, 22.761], [9.735, 7.233, 22.762], [3.019, 0.485, 19.238], [7.973, 5.816, 23.243], [1.5, 8.686, 19.78], [2.722, 4.703, 22.959], [7.974, 0.565, 23.248], [4.477, 9.624, 24.772], [7.973, 9.625, 24.773], [0.977, 9.629, 24.778], [4.435, 5.003, 19.221], [1.462, 4.699, 17.398], [0.928, 2.946, 16.709], [4.973, 6.177, 13.662], [4.705, 4.647, 13.746], [5.814, 3.996, 14.492], [9.184, 8.701, 15.286], [4.825, 1.538, 14.662], [6.867, 2.151, 14.159], [0.654, 4.106, 14.478], [10.413, 7.742, 15.226], [9.654, 0.288, 19.321], [3.342, 4.259, 14.342], [1.0, 2.03, 18.459], [4.282, 0.336, 16.731], [5.88, 3.708, 19.668], [5.655, 7.119, 17.093], [9.399, 2.938, 17.0], [7.57, 4.617, 17.276], [9.264, 4.814, 13.34], [4.292, 5.531, 17.214], [7.977, 0.506, 14.475], [3.04, 3.668, 19.648], [6.655, 7.039, 15.439], [3.713, 1.123, 15.568], [8.038, 3.409, 16.459], [0.426, 7.342, 16.613]]}, "structure_after_r2SCAN": {"cell_angstrom": [10.5, 10.5, 30.0], "elements": "Si Si Si O O Si O Si O O O O O Si O Si O Si O O O Si O O Si O O O O O Si Si Si O Si Si O Si O O O O Si O Si O O O O O Si Si O O O Si Si O O O Si O O Si O O O O O O O O O O Hf O Hf Hf Hf O O Hf O O O O O O Hf Hf O Hf Hf O O Hf Hf O O Hf Hf Hf O O O Hf O Hf O Hf Hf O O O O O Hf O O Hf O O O O O O O O O O Hf O O O O O Hf O O Hf O O O Hf O Zr O P O O O Zr O P O O O O O Zr O O Zr O O O O P P O", "tags": "01111111100001010101110111110010001100111110011111000000000100001001011121112222112112211221212212122121211122121112112211112121121122212122222111111111111111111111111111", "positions_angstrom": [[6.223, 4.49, 6.591], [5.874, 4.274, 9.612], [8.258, 2.897, 10.798], [4.425, 4.199, 12.294], [6.594, 8.32, 13.169], [0.888, 5.738, 11.039], [0.963, 4.89, 9.62], [6.443, 6.875, 13.861], [9.899, 5.561, 11.629], [4.187, 0.811, 5.94], [7.568, 8.087, 6.042], [6.368, 3.982, 8.119], [7.666, 4.291, 5.843], [1.16, 10.178, 15.425], [9.73, 7.758, 7.523], [3.57, 0.136, 11.621], [4.166, 2.169, 8.134], [4.593, 2.658, 11.705], [9.373, 4.705, 7.777], [4.831, 3.165, 10.19], [3.273, 1.696, 12.083], [8.793, 10.368, 15.49], [4.89, 8.663, 6.395], [7.485, 5.843, 13.251], [5.897, 9.005, 11.895], [5.164, 5.721, 9.559], [5.345, 7.805, 10.986], [6.894, 9.804, 10.924], [3.679, 10.112, 8.234], [10.27, 10.38, 7.251], [7.374, 0.026, 9.536], [9.988, 9.17, 8.265], [6.169, 7.696, 6.851], [6.127, 0.39, 8.416], [5.095, 7.328, 9.484], [1.798, 5.13, 13.993], [9.416, 6.224, 5.494], [9.2, 7.764, 5.988], [9.616, 3.21, 9.992], [8.517, 3.024, 12.422], [1.309, 9.966, 17.004], [10.306, 0.59, 15.261], [2.119, 8.437, 9.897], [8.571, 9.499, 8.942], [10.389, 3.931, 8.79], [3.505, 7.775, 9.233], [7.847, 1.469, 10.122], [7.192, 4.106, 10.524], [1.373, 7.246, 10.703], [5.925, 2.072, 12.372], [9.216, 4.729, 6.147], [3.746, 9.859, 6.614], [6.428, 7.874, 8.474], [5.076, 3.48, 5.985], [2.205, 9.547, 6.073], [0.645, 10.102, 5.917], [0.906, 2.618, 6.248], [0.977, 9.071, 8.885], [0.717, 1.18, 5.446], [1.801, 5.322, 12.373], [3.995, 2.358, 6.514], [5.842, 6.102, 6.553], [2.51, 2.918, 6.122], [4.596, 0.791, 8.897], [4.57, 0.604, 10.438], [0.59, 2.769, 7.868], [10.373, 3.712, 5.571], [2.455, 9.655, 10.984], [10.183, 8.895, 5.222], [4.618, 9.813, 12.539], [2.57, 2.369, 15.978], [2.088, 6.394, 14.967], [9.442, 4.946, 22.945], [7.976, 3.232, 20.082], [7.626, 5.045, 19.359], [4.202, 1.523, 21.16], [0.693, 0.811, 23.238], [5.942, 8.719, 24.335], [2.438, 3.472, 24.337], [5.942, 10.193, 22.946], [7.366, 6.1, 21.059], [9.471, 2.025, 20.671], [5.941, 2.22, 22.752], [4.238, 8.693, 20.105], [0.895, 8.778, 14.606], [4.19, 2.176, 24.71], [0.692, 2.181, 24.71], [5.812, 0.806, 19.106], [6.034, 2.175, 20.612], [9.441, 3.474, 24.337], [2.443, 10.196, 22.952], [7.528, 10.254, 18.834], [5.938, 3.471, 24.337], [9.963, 6.671, 14.235], [0.692, 7.429, 24.711], [9.445, 8.723, 24.339], [4.264, 9.979, 18.433], [2.442, 2.223, 22.752], [8.355, 10.339, 17.011], [4.191, 0.809, 23.237], [4.189, 6.057, 23.23], [2.189, 6.71, 16.908], [5.945, 7.469, 22.748], [2.373, 6.464, 19.026], [7.687, 2.176, 24.708], [0.82, 10.54, 18.851], [2.528, 0.267, 14.748], [2.342, 2.147, 20.573], [7.692, 7.426, 24.704], [0.691, 6.062, 23.234], [6.028, 7.618, 20.678], [0.688, 4.623, 24.764], [4.2, 6.243, 21.013], [5.986, 6.476, 18.895], [0.468, 3.422, 20.742], [4.19, 4.617, 24.758], [0.808, 5.012, 19.595], [0.971, 6.252, 21.123], [9.448, 2.225, 22.754], [2.442, 8.721, 24.337], [6.866, 2.378, 16.407], [3.605, 8.265, 17.206], [0.754, 0.905, 21.043], [7.64, 0.986, 21.121], [7.69, 4.618, 24.76], [7.433, 8.813, 20.131], [9.444, 10.196, 22.95], [6.042, 9.047, 17.852], [9.491, 5.447, 19.079], [5.941, 4.943, 22.945], [2.421, 7.673, 20.666], [8.2, 3.747, 14.959], [4.193, 7.424, 24.704], [2.44, 7.472, 22.75], [9.452, 7.475, 22.751], [2.765, 0.596, 19.26], [7.69, 6.058, 23.233], [1.199, 8.869, 19.782], [2.438, 4.945, 22.949], [7.691, 0.807, 23.237], [4.194, 9.866, 24.762], [7.69, 9.868, 24.763], [0.694, 9.871, 24.767], [4.177, 5.195, 19.224], [1.26, 4.863, 17.407], [0.776, 3.113, 16.677], [4.879, 6.241, 13.614], [4.594, 4.716, 13.727], [5.695, 4.072, 14.492], [9.014, 8.753, 15.14], [4.659, 1.624, 14.634], [6.71, 2.21, 14.192], [0.552, 4.196, 14.484], [10.252, 7.812, 15.152], [9.386, 0.531, 19.274], [3.237, 4.377, 14.354], [0.914, 2.156, 18.388], [4.061, 0.518, 16.737], [5.611, 3.898, 19.66], [5.435, 7.29, 17.058], [9.253, 3.047, 17.05], [7.393, 4.703, 17.262], [9.166, 4.835, 13.314], [4.068, 5.708, 17.217], [7.791, 0.555, 14.454], [2.777, 3.882, 19.673], [6.504, 7.088, 15.451], [3.521, 1.253, 15.529], [7.897, 3.491, 16.477], [0.191, 7.426, 16.566]]}, "run_times": ["melt and quench of 2 cells with the learned potential PET-MAD, 64 runs (170 atoms): 2,089 to 5,265 s each on 4 vCPUs (AMD EPYC, Intel Xeon).", "r²SCAN relaxation, 128 runs (170 atoms): 126 to 1,198 s each on 16 vCPUs (AMD EPYC, Intel Xeon).", "HSE06 single point, 4 runs (170 atoms): 763 to 935 s each on 16 vCPUs (Intel Xeon)."]}